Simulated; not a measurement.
{"title": "CH₃(g) + H* → CH₄(g), at a surface N adatom on H-covered InN(0001)-2×2 with N adatoms", "sort": "abstraction by a radical", "process": "epitaxy on InN from the vapour, or its doping, pretreatment or contamination", "equation": "CH₃(g) + H* → CH₄(g)", "surface": "H-covered InN(0001)-2×2 with N adatoms: the face that ends in In, with one adatom over a hollow and one rest atom in each 2×2 unit. Each dangling bond bears H. The site is a surface N atom. In the equation, * marks a group on the surface.", "molecules": ["the methyl radical"], "series": [{"series": "abstraction by a radical, as the crystal changes (reaction: CH₃(g) + H* → CH₄(g); face: (0001)-2×2 with N adatoms; cover of the other sites: H; at a surface N adatom)", "what_changes": "the crystal", "here": "InN"}, {"series": "abstraction by a radical, as the reaction changes (crystal: InN; face: (0001)-2×2 with N adatoms; cover of the other sites: H; at a surface N adatom)", "what_changes": "the reaction", "here": "CH₃(g) + H* → CH₄(g)"}, {"series": "abstraction by a radical, as the face changes (reaction: CH₃(g) + H* → CH₄(g); crystal: InN; cover of the other sites: H)", "what_changes": "the face", "here": "(0001)-2×2 with N adatoms, at a surface N adatom"}], "method": {"slab": "The slab has 8 atomic layers, and was built at the bulk's r²SCAN+rVV10 lattice constants. Its lowest two layers are held, as is the underside's ending of H on three dangling bonds in four and BF₃ on the fourth. The top's reconstruction and cover were chosen, and weren't tested against others. For this record DFT relaxed all but the 45 held atoms of the slab's 126 (In₄₈B₃N₅₁H₁₅F₉), in a periodic cell of 12.25 by 12.25 Å at 120° (1.30 nm²) that is 30 Å high.", "dft": "Plane-wave PAW DFT in our DFT code, with a cutoff of 570 eV (around which the plane waves fade out), a 2×2 mesh of k-points shifted from Γ by 0.5 and 0.5 of a step, Gaussian smearing of 0.02 eV and a dipole correction. Each gas is one molecule in a box, at the same cutoff. Structures were converged on r²SCAN+rVV10's own forces, to 0.03 eV/Å unless a doubt says otherwise, by our optimiser, in which a learned potential only chooses the next point. Each energy is then a single point with a search for lower electronic states, magnetic ones included. The values in HSE06-D3(BJ), rev-vdW-DF2 and RPBE are such single points on r²SCAN+rVV10's structures, and not those methods' own minima or saddles. RPBE has no dispersion term, so can put a state that dispersion binds, as it does a large adsorbed molecule, far too high.", "search": "Paths were searched with the potential PET-MAD (PET-MAD-S 1.6, learned from r²SCAN without spin), with D3(BJ) added. From 1 choice of reacting atoms it relaxed 100 poses with the bonds half made, tried to climb from 6 of them to saddles, and drove the bonds from 10 other starts, and found 16 paths, repeats included. 2 of the lowest paths were then tried in DFT. The record gives one that runs downhill from the gas if there is one, and otherwise the lowest, preferring those without side reactions. Each saddle has a negative curvature in DFT, and was followed down on both sides. A lower path, or another reaction altogether, may exist. Any barrier between the gas and the path's start wasn't searched for in DFT.", "zero_point_terms": "They are harmonic, from the vibrations of 9 atoms at and around the reacting bonds, with all the others held. Each is for r²SCAN+rVV10's own states, and needn't suit a method whose value is between others.", "warnings": "The optimiser's points go through the program's interface for dynamics, which can warn of a trajectory's energy whenever the search jumps to an unrelated structure. A real change of electronic state at a given structure shows against its single point, and is then listed as a doubt."}, "known_errors": ["This sort of step missed our check against measurements. Against 3 measured activation energies for an H atom to take hydrogen from silicon or diamond, with zero-point terms added and the lowest of our mechanisms for each, r²SCAN+rVV10 was off by 0.15 eV on average (131% of their mean size), and too low in each. Most of that error is diamond's, as silicon has almost no barrier.", "In 94 random steps of this kind, a second search with two to four times the tries found a path more than 0.1 eV lower, or one with no barrier, in 6, where barriers averaged 1.0 eV. Six slower ones hadn't ended, and neither search can find a mechanism that wasn't among its routes.", "On our structures, mostly of non-metals, VASP's single points repeated 133 of r²SCAN+rVV10's barriers to 0.008 eV on average (1% of their mean size), and 159 reaction energies to 0.012 eV (1%). A finer k-mesh moved such values by under 0.01 eV on average (under 1%), and by 0.17 eV at most.", "Energies are electronic ones, extrapolated to no smearing, with no zero-point, thermal or entropy terms and no spin–orbit coupling. They hold for this slab and coverage, and the slab's size wasn't varied for this case."], "doubts": ["Some of these results are doubtful; see the notes after them."], "reacting_bonds": {"site_and_mechanism": "the radical bonds to the H atom", "bonds_to_form": ["C127–H125"], "bonds_to_break": ["N119–H125"]}, "outcome": "One saddle was found on the path.", "values": [{"quantity": "barrier", "definition": "The energy of the saddle less that of the adsorbed complex. The path itself starts 0.74 eV above the latter, and no barrier between those two was calculated.", "eV": {"r²SCAN+rVV10": 1.15, "HSE06-D3(BJ)": 1.3, "rev-vdW-DF2": 0.92, "RPBE": 0.78}, "agreement": "The slab's 3 methods with dispersion span 0.38 eV, or 33% of r²SCAN+rVV10's value.", "zero_point_term_to_add_eV": {"r²SCAN+rVV10": -0.14}}, {"quantity": "saddle's energy from the gas", "definition": "The energy of the saddle less that of the reactants apart. It's negative where the saddle lies below the gas's level.", "eV": {"r²SCAN+rVV10": 0.3, "HSE06-D3(BJ)": 0.31, "rev-vdW-DF2": 0.11, "RPBE": 0.31}, "agreement": "The slab's 3 methods with dispersion agree on the sign, and span 0.20 eV, or 67% of r²SCAN+rVV10's value. RPBE, without dispersion, has the same sign as r²SCAN+rVV10.", "zero_point_term_to_add_eV": {"r²SCAN+rVV10": -0.03}}, {"quantity": "reverse barrier", "definition": "The energy of the saddle less that of the path's end.", "eV": {"r²SCAN+rVV10": 0.3, "HSE06-D3(BJ)": 0.32, "rev-vdW-DF2": 0.26, "RPBE": 0.41}, "agreement": "The slab's 3 methods with dispersion span 0.06 eV, or 20% of r²SCAN+rVV10's value.", "zero_point_term_to_add_eV": {"r²SCAN+rVV10": -0.16}}, {"quantity": "adsorption energy, with the surface already a radical", "definition": "The energy of the adsorbed complex less that of the reactants apart. In that state the surface already has unpaired spins, so the gas isn't merely adsorbed. Only places near the reacting sites were searched.", "eV": {"r²SCAN+rVV10": -0.85, "HSE06-D3(BJ)": -0.98, "rev-vdW-DF2": -0.81, "RPBE": -0.47}, "agreement": "The slab's 3 methods with dispersion agree on the sign, and span 0.17 eV, or 20% of r²SCAN+rVV10's value. RPBE, without dispersion, has the same sign as r²SCAN+rVV10.", "zero_point_term_to_add_eV": {"r²SCAN+rVV10": 0.11}}, {"quantity": "reaction energy", "definition": "The energy of the products apart less that of the reactants apart. It's negative where the step releases energy. The surface after was relaxed from this path's end, and may not be in its lowest form.", "eV": {"r²SCAN+rVV10": 0.08, "HSE06-D3(BJ)": 0.11, "rev-vdW-DF2": -0.06, "RPBE": -0.1}, "agreement": "The slab's 3 methods with dispersion disagree on the sign, and span 0.17 eV. RPBE, without dispersion, has the opposite sign to r²SCAN+rVV10.", "zero_point_term_to_add_eV": {"r²SCAN+rVV10": 0.1}}, {"quantity": "reaction energy before anything leaves", "definition": "The energy of the path's end less that of the reactants apart.", "eV": {"r²SCAN+rVV10": -0.01, "HSE06-D3(BJ)": 0.0, "rev-vdW-DF2": -0.15, "RPBE": -0.1}, "agreement": "The slab's 3 methods with dispersion span 0.15 eV.", "zero_point_term_to_add_eV": {"r²SCAN+rVV10": 0.13}}, {"quantity": "desorption energy of what leaves", "definition": "The energy of the products apart less that of the path's end. It includes the surface's relaxation afterwards, and no barrier to it was searched for.", "eV": {"r²SCAN+rVV10": 0.09, "HSE06-D3(BJ)": 0.12, "rev-vdW-DF2": 0.09, "RPBE": -0.01}, "agreement": "The slab's 3 methods with dispersion agree on the sign, and span 0.03 eV.", "zero_point_term_to_add_eV": {"r²SCAN+rVV10": -0.03}}], "rate_constants": {"about": "log₁₀ of rates in s⁻¹ over one saddle at one site, by harmonic transition-state theory. Each takes its method's energies, and r²SCAN+rVV10's quantum vibrations of the atoms that the zero-point terms cover, with those under 50 cm⁻¹ raised to that. The spread is that of the methods with dispersion. It isn't the whole error, since tunnelling, other paths, anharmonic motion and the other atoms' entropy are left out. None is given where a barrier is too low for the theory, or from a molecule that the method binds by under 3kT. They haven't been checked against measurements, and aren't rates of growth or etching.", "tables": [{"of": "From the gas over the saddle. It's for a free site and an ideal gas at 1 Torr, and holds while adsorbed molecules mostly desorb again. None is given where they would mostly fill the site.", "rates": [{"celsius": 400, "log10_per_second": {"r²SCAN+rVV10": 1.7, "HSE06-D3(BJ)": 1.6, "rev-vdW-DF2": 3.2, "RPBE": 1.6}, "spread_in_decades": 1.6}, {"celsius": 550, "log10_per_second": {"r²SCAN+rVV10": 2.2, "HSE06-D3(BJ)": 2.1, "rev-vdW-DF2": 3.3, "RPBE": 2.1}, "spread_in_decades": 1.2}, {"celsius": 700, "log10_per_second": {"r²SCAN+rVV10": 2.5, "HSE06-D3(BJ)": 2.4, "rev-vdW-DF2": 3.5, "RPBE": 2.4}, "spread_in_decades": 1.1}]}, {"of": "From the adsorbed complex over the saddle. The molecule can desorb instead, so this doesn't rank gases by how readily they react.", "rates": [{"celsius": 400, "log10_per_second": {"r²SCAN+rVV10": 5.7, "HSE06-D3(BJ)": 4.5, "rev-vdW-DF2": 7.4, "RPBE": 8.4}, "spread_in_decades": 2.9}, {"celsius": 550, "log10_per_second": {"r²SCAN+rVV10": 7.1, "HSE06-D3(BJ)": 6.2, "rev-vdW-DF2": 8.5, "RPBE": 9.3}, "spread_in_decades": 2.3}, {"celsius": 700, "log10_per_second": {"r²SCAN+rVV10": 8.1, "HSE06-D3(BJ)": 7.3, "rev-vdW-DF2": 9.3, "RPBE": 10.0}, "spread_in_decades": 2.0}]}]}, "notes": ["Where two minima follow each other on the path, the saddle between them wasn't located. They can differ in conformation or in bonding.", "In the potential, 8 of the 16 paths that were found reached the product with no saddle."], "states": {"about": "All of these are r²SCAN+rVV10's, unless a key names another method. An atom's number is its place in the cell, and a bonded neighbour is any atom within about 1.3 times the sum of the covalent radii, which at a saddle can be a mere contact. Energies count from the surface before the step, with any arriving gas far away. An imaginary wavenumber is from DFT's curvature along a direction that the optimiser's model gave, so its size is a lower limit. Stiff vibrations are the harmonic ones above 1300 cm⁻¹, of the atoms around the reacting bonds alone. Atoms' moments are Hirshfeld's. A slab's gap and edges are those of the whole thin slab at its k-points, surface states and underside included, so they aren't the material's own. Those points omit Γ, so they can overstate even the slab's gap, and serve only to compare states. Where a molecule has no bound empty level, its LUMO is a state of its box. The dipole is the whole cell's, and is positive where its positive end is on top.", "in_order": [{"state": "the surface before the step", "is": "a minimum", "lengths_Å": {"N119–H125": 1.02}, "stiff_vibrations_per_cm": [3474], "bonded_neighbours_Å": {"N119": "H125 1.02, In10 2.25, In7 2.26, In6 2.26", "H125": "N119 1.02"}, "bader_charges_e": {"N119": -1.35, "H125": 0.35}, "gap_eV": {"r²SCAN+rVV10": 1.17, "HSE06-D3(BJ)": 1.77}, "band_edges_from_the_vacuum_eV": {"r²SCAN+rVV10": {"highest_filled": -5.23, "lowest_empty": -4.07}, "HSE06-D3(BJ)": {"highest_filled": -5.61, "lowest_empty": -3.83}}, "dipole_e_Å": 1.78}, {"state": "the arriving gas", "is": "a molecule of CH₃", "stiff_vibrations_per_cm": [1402, 1403, 3118, 3297, 3297], "bonded_neighbours_Å": {"C127": "H128 1.08, H130 1.08, H129 1.08"}, "bader_charges_e": {"C127": -0.1}, "moments_muB": {"molecule": 1.0, "C127": 0.82}, "homo_lumo_gap_eV": {"r²SCAN+rVV10": 3.84, "HSE06-D3(BJ)": 4.4}}, {"state": "the adsorbed complex", "is": "a minimum off the path, the lowest that was found with the gas whole, which may lie at another site", "energy_eV": -0.85, "lengths_Å": {"C127–In10": 2.18, "H130–In10": 2.74}, "stiff_vibrations_per_cm": [1442, 1446, 3024, 3108, 3129, 3400], "bonded_neighbours_Å": {"In10": "C127 2.18, N22 2.20, N20 2.20, N24 2.25", "C127": "H128 1.09, H130 1.09, H129 1.09, In10 2.18", "H130": "C127 1.09"}, "bader_charges_e": {"In10": 1.46, "C127": -0.37, "H130": 0.0, "sum over the atoms from the gas": -0.39}, "moments_muB": {"cell": 1.0, "N119": 0.72, "N17": 0.18}, "gap_eV": {"r²SCAN+rVV10": 1.17, "HSE06-D3(BJ)": 1.8}, "dipole_e_Å": 1.65, "other_bonds_since_the_reactants": "In10–C127 formed, and In10–N119 parted"}, {"state": "the path's start", "is": "a minimum", "energy_eV": -0.11, "lengths_Å": {"C127–H125": 2.41, "N119–H125": 1.02}}, {"state": "intermediate 1", "is": "a minimum", "energy_eV": -0.1, "lengths_Å": {"C127–H125": 2.31, "N119–H125": 1.02}}, {"state": "the saddle", "is": "a saddle", "energy_eV": 0.3, "lengths_Å": {"C127–H125": 1.3, "N119–H125": 1.27}, "angles_deg": {"N119–H125–C127": 179}, "imaginary_wavenumber_per_cm": 1373, "stiff_vibrations_per_cm": [1434, 1436, 3061, 3194, 3195], "bonded_neighbours_Å": {"N119": "H125 1.27, In10 2.25, In6 2.25, In7 2.25", "H125": "N119 1.27, C127 1.30", "C127": "H130 1.09, H128 1.09, H129 1.09, H125 1.30"}, "bader_charges_e": {"N119": -1.2, "H125": 0.27, "C127": -0.12}, "moments_muB": {"cell": 1.0, "N119": 0.43, "C127": 0.36}, "gap_eV": {"r²SCAN+rVV10": 0.92, "HSE06-D3(BJ)": 1.61}, "dipole_e_Å": 1.74}, {"state": "the path's end", "is": "a minimum", "energy_eV": -0.01, "lengths_Å": {"C127–H125": 1.09, "N119–H125": 2.34}, "bonded_neighbours_Å": {"N119": "In10 2.24, In6 2.24, In7 2.24", "H125": "C127 1.09", "C127": "H128 1.09, H130 1.09, H129 1.09, H125 1.09"}, "bader_charges_e": {"N119": -1.05, "H125": 0.03, "C127": 0.0}, "moments_muB": {"cell": 1.0, "N119": 0.8}, "gap_eV": {"r²SCAN+rVV10": 1.13, "HSE06-D3(BJ)": 1.73}, "dipole_e_Å": 1.58}, {"state": "the surface after the step", "is": "a minimum", "bonded_neighbours_Å": {"N119": "In10 2.24, In7 2.24, In6 2.24"}, "bader_charges_e": {"N119": -1.04}, "moments_muB": {"cell": 1.0, "N119": 0.83}, "gap_eV": {"r²SCAN+rVV10": 1.14, "HSE06-D3(BJ)": 1.73}, "band_edges_from_the_vacuum_eV": {"r²SCAN+rVV10": {"highest_filled": -5.45, "lowest_empty": -4.32}, "HSE06-D3(BJ)": {"highest_filled": -5.81, "lowest_empty": -4.08}}, "dipole_e_Å": 1.61}, {"state": "the leaving gas", "is": "a molecule of CH₄", "lengths_Å": {"C127–H125": 1.09}, "bonded_neighbours_Å": {"H125": "C127 1.09", "C127": "H130 1.09, H129 1.09, H128 1.09, H125 1.09"}, "bader_charges_e": {"H125": -0.01, "C127": 0.02}, "homo_lumo_gap_eV": {"r²SCAN+rVV10": 9.74, "HSE06-D3(BJ)": 10.18}}]}, "structures": {"about": "Positions in Å of the reacting groups and the atoms that hold them, with the vacuum along +z. The slab is periodic in its plane, so two bonded atoms may be printed a cell apart. The minima and saddles are r²SCAN+rVV10's.", "the path's start": "In6 4.00 3.69 17.30; In7 1.19 5.31 17.30; In10 4.00 6.93 17.30; N119 3.06 5.31 18.55; H125 3.07 5.29 19.57; C127 3.30 4.50 21.83; H128 2.83 3.57 21.57; H129 4.38 4.60 21.78; H130 2.70 5.32 22.19", "the saddle": "In6 4.01 3.68 17.30; In7 1.18 5.31 17.30; In10 4.01 6.94 17.30; N119 3.07 5.31 18.53; H125 3.07 5.30 19.81; C127 3.07 5.27 21.11; H128 2.58 4.33 21.36; H129 4.12 5.30 21.39; H130 2.51 6.15 21.41", "the path's end": "In6 4.01 3.67 17.30; In7 1.17 5.31 17.30; In10 4.02 6.95 17.30; N119 3.07 5.31 18.50; H125 3.12 5.33 20.83; C127 3.13 5.32 21.92; H128 2.65 4.41 22.29; H129 4.16 5.36 22.28; H130 2.59 6.19 22.30"}, "notes_on_the_results": {"doubts": ["The path's start lies 0.74 eV above the adsorbed complex. No path up to it was converged, so a higher saddle may lie there. Or a much easier way may start from that complex.", "In the adsorbed complex the surface's own atoms have moments of 1.0 μB in all, where they had almost none. So an electron has already passed, or a bond has opened, and any value that counts from that state isn't from the unreacted gas.", "In the adsorbed complex, from which the barrier counts, the gas is bonded to In10 and not to the reacting site. It binds there by 0.85 eV in r²SCAN+rVV10, so much of that value may be its release, and not the reaction's own barrier."]}, "run_times": ["relaxations with the learned potential PET-MAD and D3(BJ) (126 atoms): 28 s on 8 vCPUs (Intel Xeon).", "search for the step's paths with the learned potential PET-MAD and D3(BJ) (130 atoms): 1,635 s on 16 vCPUs (Intel Xeon).", "r²SCAN+rVV10 relaxation in our DFT code, with the learned potential PET-MAD choosing the steps, 3 runs (125 to 130 atoms): 95 to 1,072 s each on 16 vCPUs (AMD EPYC, Intel Xeon).", "r²SCAN+rVV10 single point in our DFT code, with a search for lower electronic states, 7 runs (125 to 130 atoms): 188 to 824 s each on 16 vCPUs (AMD EPYC, AMD EPYC 9755, Intel Xeon).", "r²SCAN+rVV10 relaxation of a molecule in our DFT code, with the learned potential PET-MAD choosing the steps, 2 runs (4 to 5 atoms): 15 to 54 s each on 8 vCPUs (AMD EPYC).", "r²SCAN+rVV10 single point of a molecule in our DFT code, with a search for lower electronic states, 2 runs (4 to 5 atoms): 29 to 43 s each on 8 vCPUs (AMD EPYC, AMD EPYC 9755).", "r²SCAN+rVV10 search for saddles and their ends in our DFT code, with the learned potential PET-MAD choosing the steps (130 atoms): 8,655 s on 16 vCPUs (Intel Xeon).", "rev-vdW-DF2 single point of a molecule in our DFT code, with a search for lower electronic states, 2 runs (4 to 5 atoms): 13 to 28 s each on 8 vCPUs (AMD EPYC, AMD EPYC 9755).", "RPBE single point of a molecule in our DFT code, with a search for lower electronic states, 2 runs (4 to 5 atoms): 7 to 18 s each on 8 vCPUs (AMD EPYC, AMD EPYC 9755).", "HSE06-D3(BJ) single point of a molecule in our DFT code, with a search for lower electronic states, 2 runs (4 to 5 atoms): 18 to 21 s each on 8 vCPUs (AMD EPYC, AMD EPYC 9755).", "rev-vdW-DF2 single point in our DFT code, with a search for lower electronic states (126 atoms): 379 s on 16 vCPUs (Intel Xeon).", "RPBE single point in our DFT code, with a search for lower electronic states (126 atoms): 162 s on 16 vCPUs (AMD EPYC).", "HSE06-D3(BJ) single point in our DFT code, with a search for lower electronic states (126 atoms): 1,490 s on 16 vCPUs (AMD EPYC).", "rev-vdW-DF2 single points on 4 structures in our DFT code, with a search for lower electronic states (130 atoms): 1,789 s on 16 vCPUs (Intel Xeon).", "RPBE single points on 4 structures in our DFT code, with a search for lower electronic states (130 atoms): 1,469 s on 16 vCPUs (AMD EPYC 9755).", "HSE06-D3(BJ) single points on 4 structures in our DFT code, with a search for lower electronic states (130 atoms): 123 s on one H100.", "r²SCAN+rVV10 force constants by finite differences in our DFT code, 5 runs (125 to 130 atoms): 1,414 to 4,490 s each on 16 vCPUs (AMD EPYC, AMD EPYC 9755, Intel Xeon, Intel Xeon 6975P-C).", "r²SCAN+rVV10 force constants by finite differences in our DFT code, 2 runs (4 to 5 atoms): 89 to 93 s each on 8 vCPUs (AMD EPYC, AMD EPYC 9755)."]}